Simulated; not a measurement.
{"formula": "Ti8VGe2", "space_group": "C2/m", "property": "magnetic ground state among collinear orders", "method": {"name": "r²SCAN", "program": "dft", "known_error": "On metals of V to Ni other than oxides and halides in our tests, it told rightly whether a magnet has a net moment or is an antiferromagnet in 82 of 96, made strong magnets' net moments 14% too large on average, and gave moments to 13 of 22 that have no magnetic order. Its competing phases and elements may have used any of our builds. Put on one zero, their energies agreed within 0.13 meV per atom in nine of ten, but about one magnetic run in fifty ended in another state."}, "notes": ["The moments are spins alone, and a site's is that within a sphere whose radius is about 0.4 of its atom's shortest bond.", "A label such as Ti1 counts that element's sites, in the structure's order.", "Plain r²SCAN's moments in the antiferromagnetic metals that we tested were about right where the measured ones are large, but 1 to 2 μB too high where those are about 2 μB or less. Plain r²SCAN also gives moments, small or large, to many metals that have no magnetic order."], "caution": "Some of these results are doubtful; see the notes after them.", "structure": {"cell": {"a": 15.315, "b": 3.781, "c": 6.948, "beta": 114.18}, "sites": [["Ti", "4i", 0.0825, 0, 0.4596], ["Ti", "4i", 0.1759, 0, 0.9268], ["Ti", "4i", 0.3333, 0, 0.7421], ["Ti", "4i", 0.4602, 0, 0.2163], ["V", "2a", 0, 0, 0], ["Ge", "4i", 0.3013, 0, 0.3272]], "relaxed_in": "r²SCAN", "starting_structure": "a calculated one from the Alexandria database"}, "values": {"magnetic_order": "antiferromagnetic", "kind_of_order_is_decided_in_this_method": true, "net_moment_μB_per_formula_unit": 0.0, "site_moments_μB": {"Ti1": [0.53, -0.53], "Ti2": [0.52, -0.52], "Ti3": [0.31, -0.31], "Ti4": [0.03, -0.03], "V": [1.7, -1.7]}, "list_of_orders": [{"order": "spins opposed in none of the Ti2–Ti2 pairs at 2.78 Å, all of the Ti1–Ti1 pairs at 2.81 Å, all of the Ti1–V pairs at 2.92 Å and none of the Ti1–Ti2 pairs at 2.94 Å", "energy_meV_per_magnetic_atom": -16.8}, {"order": "the ground state's order (spins opposed in half of the Ti2–Ti2 pairs at 2.78 Å, all of the Ti1–Ti1 pairs at 2.81 Å, all of the Ti1–V pairs at 2.92 Å and all of the Ti1–Ti2 pairs at 2.94 Å)", "energy_meV_per_magnetic_atom": -10.2}, {"order": "spins opposed in all of the Ti2–Ti2 pairs at 2.78 Å, none of the Ti1–Ti1 pairs at 2.81 Å, all of the Ti1–V pairs at 2.92 Å and all of the Ti1–Ti2 pairs at 2.94 Å (1.3 μB on V)", "energy_meV_per_magnetic_atom": -5.0}, {"order": "spins opposed in none of the Ti2–Ti2 pairs at 2.78 Å, none of the Ti1–Ti1 pairs at 2.81 Å, all of the Ti1–V pairs at 2.92 Å and none of the Ti1–Ti2 pairs at 2.94 Å", "energy_meV_per_magnetic_atom": 0}]}, "ground_state": {"method": "r²SCAN", "program": "dft", "energy_above_hull_meV_per_atom": 97}, "notes_on_the_results": {"notes": ["By their coarse meshes of k-points, the list's energies can be several meV off.", "Spins are opposed in all of the V–V pairs at 3.78 Å. The spins form alternating (1 1 −1) layers, 3.3 Å apart.", "This is the lowest state found from 13 collinear starts. The list's distances and energies, per V, are from rougher runs with fewer k-points, on the structure relaxed from parallel spins. With the two compared states relaxed and with the full k-points, this state lies 48 meV per V below the state that parallel spins led to. The order that is lowest in the list has no final run to set against this one, so the pattern of the opposed spins is in doubt. Some spins of a parallel start turned over by themselves, so there is no relaxed parallel state to compare with. The list leaves out further states, from +6.5 up.", "By our own fit to the orders' energies, the couplings compete. So a non-collinear order, which this search leaves out, may be lower.", "In its magnetic order, a distortion strains the crystal by up to 0.5% and shifts atoms by up to 0.05 Å, which is averaged out in the structure that is given."]}}